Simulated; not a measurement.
{"formula": "SnSiO3", "space_group": "P2/c", "property": "band gap under pressure", "method": {"name": "r²SCAN, from cells of slightly less and more volume with the shape and atoms relaxed, at 0 K", "program": "dft", "known_error": "In our tests of r²SCAN on nine mostly stiff crystals without moments, the gap's dE/d ln V was on average 1.0 eV from the measured one and its dE/dP 7 meV per GPa, though a soft crystal's error per GPa can be many times that."}, "notes": ["The slopes leave out spin–orbit coupling, which can change them.", "The remaining notes are on the crystal's structure and ground state.", "The gap in r²SCAN is typically 20 to 30% too narrow, by our tests."], "structure": {"cell": {"a": 11.492, "b": 6.965, "c": 13.044, "beta": 121.28}, "sites": [["Sn", "4g", 0.1314, 0.4574, 0.1754], ["Sn", "4g", 0.2191, 0.1782, 0.8918], ["Sn", "4g", 0.4254, 0.1276, 0.3305], ["Si", "4g", 0.1443, 0.0936, 0.5994], ["Si", "4g", 0.2542, 0.3205, 0.4525], ["Si", "4g", 0.4607, 0.3705, 0.843], ["O", "2a", 0, 0, 0], ["O", "2f", 0.5, 0.724, 0.25], ["O", "4g", 0.1257, 0.2273, 0.6944], ["O", "4g", 0.1527, 0.4677, 0.3476], ["O", "4g", 0.188, 0.2468, 0.5296], ["O", "4g", 0.253, 0.0732, 0.1667], ["O", "4g", 0.2862, 0.1359, 0.3946], ["O", "4g", 0.3563, 0.4505, 0.2824], ["O", "4g", 0.3943, 0.4402, 0.541], ["O", "4g", 0.3967, 0.1991, 0.8823]], "relaxed_in": "r²SCAN", "starting_structure": "a calculated one from the Materials Project"}, "values": {"gap_slope_with_pressure_meV_per_GPa": -39.3, "gap_slope_with_log_volume_eV": 1.69, "least_direct_gap_slope_with_log_volume_eV": 1.65, "hydrostatic_bulk_modulus_GPa": 43.1}, "ground_state": {"method": "r²SCAN", "program": "dft", "energy_above_hull_meV_per_atom": 38, "band_gap_eV": 2.83, "band_gap_with_spin_orbit_eV": 2.82, "magnetic_order": "none"}, "notes_on_the_results": {"notes": ["With 2% less and more volume (steps of 0.02 in ln V), and the shape and atoms relaxed, the pressure changes by +0.91 and −0.82 GPa, which is a bulk modulus of 43.1 GPa. Each 1% of volume changes a by 0.51%, b by 0.25% and c by 0.35%, and the angles too.", "The r²SCAN gap changes by −37 meV when squeezed and by +30 meV when stretched, so dE/d ln V is 1.69 eV and dE/dP is −39.3 meV per GPa.", "The least direct gap changes by −36 meV when squeezed and by +30 meV when stretched, so its dE/d ln V is 1.65 eV and its dE/dP is −38.3 meV per GPa."]}, "run_times": {"this_property": ["r²SCAN relaxation in a fixed cell, 9 runs (60 atoms, 48 k-points): from 39 s (4 steps) to 93 s (7 steps) on 16 vCPUs (AMD EPYC), summing to 9.5 min.", "r²SCAN single point with band energies, 3 runs (60 atoms, 12 k-points, bands at 31 k-points): 28 to 31 s each on 16 vCPUs (AMD EPYC), summing to 88 s.", "Together these used 2.9 vCPU-hours."]}}